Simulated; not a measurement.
{"formula": "Ca2Zn(BO3)2", "space_group": "C2/m", "property": "phonon spectrum", "method": {"name": "harmonic phonons by finite displacements in r²SCAN", "program": "The DFT code for the forces and phonopy 4.13 for the interpolation, with our own scripts for the force constants and sums", "known_error": "In our tests of r²SCAN on insulators without moments, the highest optical frequency at Γ, without any longitudinal shift, was typically 1.3% from the measured one (91 crystals) and the entropy at 298 K 1.2% (62), with nine in ten within about 6 and 4%, but one soft polar mode was 30% too low."}, "notes": ["The force constants are from frozen waves at 6 distinct wavevectors, on a superlattice that is at least 10 Å across.", "The LO–TO splitting is from Born charges and ε∞ found by perturbation theory with r²SCAN.", "The optical frequencies at Γ are without the shift of the longitudinal modes.", "The sums over the modes are given whether or not the crystal survives to each temperature, and leave out anharmonicity and thermal expansion.", "An instability between the calculated wavevectors could be missed, as could a weak one to a uniform strain.", "The Debye temperature is that of a Debye spectrum with the same mean frequency, and can lie far from the usual one, which rests on the sound waves.", "Wavevectors q are in the reciprocal axes of the conventional cell.", "The remaining notes are on the crystal's structure and ground state.", "The gap in r²SCAN is typically 20 to 30% too narrow, by our tests."], "caution": "Some of these results are doubtful; see the notes after them.", "values": {"has_imaginary_modes": false, "highest_frequency_cm-1": 1434, "optical_frequencies_at_gamma_cm-1": [89, 93, 151, 158, 170, 185, 213, 215, 216, 231, 232, 240, 255, 257, 287, 309, 366, 375, 564, 573, 601, 625, 716, 784, 951, 959, 1179, 1213, 1300, 1305], "highest_longitudinal_frequency_at_gamma_cm-1": 1434, "frequencies_at_zone_boundary_cm-1": {"q = (1, 0, 0)": [27, 119, 131, 141, 145, 149, 162, 165, 186, 220, 226, 236, 236, 236, 260, 260, 305, 307, 331, 378, 389, 548, 580, 633, 635, 719, 786, 942, 948, 1171, 1216, 1359, 1378], "q = (0, 0, 1/2)": [46, 74, 94, 100, 116, 161, 162, 184, 190, 202, 212, 213, 213, 229, 256, 287, 295, 299, 322, 376, 391, 556, 580, 611, 615, 762, 781, 955, 957, 1189, 1200, 1312, 1317], "q = (1/2, 1/2, 0)": [60, 100, 116, 149, 155, 156, 174, 176, 206, 218, 233, 233, 252, 263, 263, 279, 280, 339, 346, 370, 414, 578, 586, 610, 611, 716, 784, 925, 940, 1212, 1251, 1300, 1379], "q = (1, 0, 1/2)": [79, 94, 130, 146, 153, 155, 161, 200, 207, 210, 213, 232, 241, 253, 271, 300, 309, 311, 317, 324, 394, 561, 567, 626, 644, 742, 772, 941, 948, 1186, 1198, 1337, 1386], "q = (1/2, 1/2, 1/2)": [81, 124, 135, 136, 151, 159, 171, 183, 191, 211, 239, 254, 255, 270, 280, 281, 308, 312, 327, 384, 399, 578, 585, 602, 615, 743, 772, 930, 934, 1234, 1249, 1316, 1325]}, "dispersion_cm-1": {"(ζ, 0, 0)": {"ζ = 0": [0, 0, 0, 89, 93, 158, 165, 170, 185, 213, 215, 218, 231, 232, 250, 257, 287, 309, 366, 375, 399, 564, 573, 601, 629, 717, 784, 952, 959, 1179, 1213, 1300, 1433], "ζ = 1/2*": [54, 77, 91, 120, 136, 161, 173, 174, 191, 215, 216, 225, 227, 231, 245, 268, 279, 312, 369, 372, 375, 558, 575, 622, 632, 718, 785, 945, 956, 1174, 1215, 1322, 1411], "ζ = 1": [27, 119, 131, 141, 145, 149, 162, 165, 186, 220, 226, 236, 236, 236, 260, 260, 305, 307, 331, 378, 389, 548, 580, 633, 635, 719, 786, 942, 948, 1171, 1216, 1359, 1378]}, "(0, ζ, 0)": {"ζ = 0": [0, 0, 0, 93, 132, 151, 158, 173, 185, 213, 215, 216, 231, 240, 255, 257, 287, 309, 337, 375, 418, 564, 573, 601, 625, 716, 784, 951, 959, 1179, 1300, 1305, 1345], "ζ = 1/2*": [48, 95, 131, 155, 168, 169, 174, 181, 185, 218, 220, 241, 246, 252, 253, 286, 292, 334, 348, 369, 417, 577, 587, 605, 608, 716, 784, 926, 938, 1212, 1275, 1320, 1342], "ζ = 1": [27, 119, 131, 141, 145, 149, 162, 165, 186, 220, 226, 236, 236, 236, 260, 260, 305, 307, 331, 378, 389, 548, 580, 633, 635, 719, 786, 942, 948, 1171, 1216, 1359, 1378]}, "(0, 0, ζ)": {"ζ = 0": [0, 0, 0, 89, 93, 151, 158, 170, 185, 213, 215, 227, 231, 232, 243, 257, 287, 297, 366, 375, 403, 564, 573, 601, 625, 761, 784, 951, 959, 1179, 1213, 1300, 1325], "ζ = 1/4*": [25, 56, 80, 105, 109, 138, 156, 181, 182, 202, 211, 222, 228, 238, 254, 258, 287, 300, 353, 374, 399, 559, 577, 604, 622, 761, 783, 953, 958, 1183, 1208, 1304, 1323], "ζ = 1/2": [46, 74, 94, 100, 116, 161, 162, 184, 190, 202, 212, 213, 213, 229, 256, 287, 295, 299, 322, 376, 391, 556, 580, 611, 615, 762, 781, 955, 957, 1189, 1200, 1312, 1317]}}, "density_of_states": {"bin_width_cm-1": 100, "percent_of_modes": [5, 22, 25, 11, 1, 6, 6, 6, 0, 6, 0, 1, 5, 6, 0]}, "mean_frequency_cm-1": 472, "mean_frequency_by_element_cm-1": {"Ca": 198, "Zn": 174, "B": 904, "O": 469}, "debye_temperature_of_the_mean_frequency_K": 906, "widest_gap_cm-1": 212, "branch_groups": [{"branches": 21, "range_cm-1": [0, 420], "kinetic_energy_percent": {"O": 52, "Ca": 28, "Zn": 14}}, {"branches": 2, "range_cm-1": [548, 589], "kinetic_energy_percent": {"O": 89, "B": 10}}, {"branches": 2, "range_cm-1": [599, 644], "kinetic_energy_percent": {"O": 90}}, {"branches": 2, "range_cm-1": [716, 786], "kinetic_energy_percent": {"B": 78, "O": 22}}, {"branches": 2, "range_cm-1": [925, 959], "kinetic_energy_percent": {"O": 99}}, {"branches": 4, "range_cm-1": [1171, 1434], "kinetic_energy_percent": {"B": 73, "O": 27}}], "zero_point_energy_meV_per_atom": 87.8, "vibrational_free_energy_meV_per_atom": {"50 K": 88, "100 K": 86, "200 K": 78, "298 K": 63, "600 K": -17, "1000 K": -173}, "vibrational_entropy_J_per_K_mol_atoms": {"50 K": 1.0, "100 K": 4.4, "200 K": 11.8, "298 K": 18.0, "600 K": 31.6, "1000 K": 43.2}, "isochoric_heat_capacity_J_per_K_mol_atoms": {"50 K": 2.5, "100 K": 7.7, "200 K": 13.8, "298 K": 17.0, "600 K": 21.6, "1000 K": 23.5}, "isochoric_specific_heat_at_298_K_J_per_g_K": 0.71, "mean_on_site_force_constant_N_per_m": {"Ca": 110, "Zn": 147, "B": 624, "O": 305}, "rms_displacement_along_one_axis_at_298_K_Å": null, "rms_displacement_along_one_axis_at_0_K_Å": null, "rms_displacement_by_axis_at_298_K_Å": null}, "structure": {"cell": {"a": 8.758, "b": 5.039, "c": 5.874, "beta": 117.71}, "sites": [["Ca", "4i", 0.2033, 0, 0.6842], ["Zn", "2a", 0, 0, 0], ["B", "4i", 0.4515, 0, 0.2409], ["O", "4i", 0.2772, 0, 0.1387], ["O", "8j", 0.0449, 0.2658, 0.2912]], "relaxed_in": "r²SCAN", "starting_structure": "a calculated one from the Open Quantum Materials Database"}, "ground_state": {"method": "r²SCAN", "program": "dft", "energy_above_hull_meV_per_atom": 44, "magnetic_order": "none"}, "notes_on_the_results": {"notes": ["No mode is imaginary at the wavevectors that were calculated. Between them the interpolation dips to 9i cm⁻¹ in a few modes, which is probably its own error.", "The zone's boundary is listed only where a wave doubles the cell. The softest mode there has 60% of its kinetic energy on O and 36% on Ca. O moves furthest.", "The displacements are unsettled and may be far off, and the sums at 50 to 200 K are less sure than the rest, since they rest on the longest waves, which the interpolation makes too soft.", "The dispersion's lines are in the reciprocal axes of the conventional cell, and run from Γ up to the wave that doubles the primitive cell. A point with * is interpolated, which is least sure for the lowest branches, and can make a real mode imaginary. At ζ = 0 the longitudinal modes have their shift for that direction. Here the interpolation may well make the lowest modes too soft."]}, "run_times": {"this_property": ["r²SCAN single point, 34 runs: from 7 s (11 atoms, 128 k-points) to 40 s (22 atoms, 64 k-points) on 4 vCPUs (Intel Xeon), summing to 14 min.", "r²SCAN single point, 58 runs (22 atoms, 64 k-points): 5 to 21 s each on 16 vCPUs, summing to 11 min.", "r²SCAN DFPT permittivity and Born charges with their ground state (11 atoms, 100 k-points, further k-points of its own for the field's response): 8 s on 16 vCPUs (AMD EPYC).", "phonopy, phonon spectrum and thermal properties from given force constants (11 atoms): 7 s on 4 vCPUs (AMD EPYC).", "phonopy, phonon density of states from given force constants (11 atoms): 5 s on 4 vCPUs (AMD EPYC).", "phonopy, phonon dispersion from given force constants (11 atoms): 2 s on 4 vCPUs (AMD EPYC).", "Together these used 3.9 vCPU-hours."]}}